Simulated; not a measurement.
{"step": "SiH3CH3* → CH3* + SiH3*", "covered_by": "Br*, 8 in the cell, or 6.5 a nm²", "face": "tetragonal MoSi₂(112)", "about": "Part of a network of reactions for the thermal atomic layer deposition of MoSi2 on itself. The slab was cut from the crystal at rev-vdW-DF2's lattice (a = 3.215, c = 7.867 Å), and is 8.3 Å thick, with its lowest 57% of atoms held and Si outermost. In rev-vdW-DF2 it had the lowest surface energy of 19 endings of 9 low-index faces that aren't polar, each in its smallest cell, at chemical potentials midway between those of the film's equilibria with its two neighbouring solids. In rev-vdW-DF2's tests of this slab with Cl, CO and an adatom, a finer k-mesh than the energies' moved an energy of adsorption by up to 0.02 eV (1.8%), a wider cell (where the site was the same) by 0.03 eV (2.3%), and more held layers by 0.09 eV (7.4%), where the percentages are of those energies' mean size. Its outer atoms shift off their symmetric places, in patterns that lie within 0.02 eV a cell of one another. The film is taken to be this form of the crystal, though it may grow in another, or be amorphous.", "method": "Plane-wave PAW DFT in our DFT code. rev-vdW-DF2 made the structures and vibrations, from starts that learned potentials proposed, and r²SCAN+rVV10, optB88-vdW and RPBE are single points on those structures. optB88-vdW is close kin to rev-vdW-DF2, so their agreement shows little. RPBE has no dispersion, so it binds large fragments too weakly, to the slab and to each other. A star marks what is adsorbed. Energies are electronic, with no zero-point energy unless they say so. PET-MAD ran with D3 dispersion. The slab is Mo24Si60, with its lowest 48 atoms held, in a cell of 1.24 nm² by 25 Å, with a dipole correction. Its k-mesh is 2×2 shifted for structures and 3×3 for energies, which are extrapolated from a Gaussian smearing of 0.2 eV. Each energy had a search for lower electronic states. rev-vdW-DF2's also tested for a magnet, and the other methods have spin only where it found one. In a bond or a structure the slab's atoms are marked (s) and the layer's (l), and z is from the slab's highest atom under the layer alone. Atoms count as bonded within 1.22 times the sum of their covalent radii plus 0.1 Å, and hollows of different stacking aren't told apart. Wavenumbers are with the slab held still, so by the reduced mass the stretch of a bond to one of its atoms is too low, by up to about half where that atom is much the lighter. The layer is held still too, so the stretch of a heavy atom's bond to one of its light atoms can be several times too low. The layer's copies are spectators, and whatever the equation names is added to them. Every structure has that same count, which stay whole on the slab but are arranged anew, and its energy is taken against the layer alone, as its own search arranged it, which needn't be the lowest way. What is added can squeeze the spectators into the rest of a small cell, which can cost more than on a wide face at this coverage. Only a metal atom that is added, bare or in a complex, may bond to spectators, and not if one of its ligands is their like. Any other bond to one counts as another species, and so as another step. Whether such a layer would form, or last at a process's temperature, isn't tested here. Each reactant and product is at its lowest found, in a cell of its own with the whole layer. But SiH3CH3* was sought by landing the free molecule, so a lower form may lie behind a barrier. A path may pass through such a form, and the values still count from the given one.", "the_layer_alone_in_rev-vdW-DF2": {"copies_by_their_bonds": {"Br to 1 Si": 6, "Br to 1 Mo and 1 Si": 2}, "it_rebuilds_the_face": "It moves atoms of the slab by up to about 0.9 Å."}, "search": "The learned potential PET-MAD began 18 scans and 40 guesses with the bonds half made, tried tops in 112 further arrangements of the spectators, and refined the lowest. A further search put DFT's top on the clean face among the spectators. DFT tried only the lowest few paths, and a lower one may exist. Moves between sites, of the spectators too, are taken to be faster than the step.", "known_errors": ["Against 15 barriers of small molecules on Ru, Rh, Ir and NiAl, derived from measurements (three are those of functionals that match molecular beams, one of them RPBE), the mean absolute error was 0.41 eV (46% of the mean size) in rev-vdW-DF2, 0.50 (55%) in r²SCAN+rVV10, 0.35 (39%) in optB88-vdW and 0.16 (18%) in RPBE. On average rev-vdW-DF2 put the 7 from the gas 0.56 eV (77%) too low, the 5 splittings on the surface 0.29 eV (31%) too low and the 3 recombinations 0.28 eV (22%) too high. In rev-vdW-DF2, 29 differences between them of over 0.2 eV (0.87 on average) were 58% off, and 86% had the right sign. So rev-vdW-DF2 missed our pass mark (0.2 eV and 25%, with differences under 50% off and 85% right in sign). RPBE met it. Trends between faces are barely tested. No measured case had a halogen, a precursor or a large ligand, or was on Mo or a silicide.", "That check is of clean faces. Among spectators only two values were checked, water's binding among O on Ru and CO's barrier to burning among O on Rh (with 0.44 of a layer, against the measured 0.5), and the mean absolute error was 0.18 eV (20% of the mean size) in rev-vdW-DF2, 0.33 (37%) in r²SCAN+rVV10, 0.18 (21%) in optB88-vdW and 0.27 (30%) in RPBE. These are too few for a pass.", "A lower arrangement may exist. A fragment that is no step's reactant has seldom had such a start.", "Of 161 random states and tops on covered faces, a search twice as long from another seed found one lower by over 0.1 eV for 29 (18%), by 1.12 eV at most, and only a higher one for 25. It found one for 1 of the 2 that had none.", "In 14 random cases with no spin in the narrower cells, VASP's r²SCAN+rVV10 gave the saddles' heights over their two ends within 0.008 eV of this program's on average (1.0% of their mean size), and 0.04 eV at worst."], "outcome": "The top is a saddle that was converged on DFT's forces, with a negative curvature along its mode. DFT relaxations from its two sides gave the structures before and after it. Those could stop at 0.05 eV/Å, so either may be a shelf and no true minimum.", "top_above_the_reactants_eV": {"covered": {"rev-vdW-DF2": 2.37, "r²SCAN+rVV10": 2.46, "optB88-vdW": 2.48, "RPBE": 3.38, "range": "1.01 eV, 38% of their mean size (0.11 eV without RPBE)"}, "clean": {"rev-vdW-DF2": 1.24, "r²SCAN+rVV10": 1.25, "optB88-vdW": 1.35, "RPBE": 1.48}}, "top_above_the_free_molecule_eV": {"covered": {"rev-vdW-DF2": 2.08, "r²SCAN+rVV10": 2.14, "optB88-vdW": 2.09, "RPBE": 3.69, "range": "1.61 eV, 64% of their mean size (0.06 eV without RPBE)", "signs": "agree"}, "clean": {"rev-vdW-DF2": 0.93, "r²SCAN+rVV10": 0.93, "optB88-vdW": 0.97, "RPBE": 1.62}}, "top_above_the_products_eV": {"covered": {"rev-vdW-DF2": 2.52, "r²SCAN+rVV10": 2.7, "optB88-vdW": 2.66, "RPBE": 2.63, "range": "0.18 eV, 7% of their mean size (0.18 eV without RPBE)"}, "clean": {"rev-vdW-DF2": 2.34, "r²SCAN+rVV10": 2.49, "optB88-vdW": 2.43, "RPBE": 2.56}}, "reaction_energy_eV": {"covered": {"rev-vdW-DF2": -0.15, "r²SCAN+rVV10": -0.24, "optB88-vdW": -0.17, "RPBE": 0.76, "range": "1.00 eV, 303% of their mean size (0.09 eV without RPBE)", "signs": "differ, but only by RPBE's"}, "clean": {"rev-vdW-DF2": -1.09, "r²SCAN+rVV10": -1.25, "optB88-vdW": -1.08, "RPBE": -1.08}}, "rise_of_the_top_from_the_clean_face_eV": {"rev-vdW-DF2": 1.15, "r²SCAN+rVV10": 1.21, "optB88-vdW": 1.12, "RPBE": 2.07, "range": "0.95 eV, 68% of their mean size (0.09 eV without RPBE)", "signs": "agree"}, "rates": {"about": "By transition-state theory, at kT/h over the highest in free energy of the top and the two sides, with no tunnelling, diffusion or count of equivalent paths. Where two fragments meet, a constant is per site, and is to be multiplied by both coverages. The adsorbate's atoms vibrate harmonically on a rigid slab, with imaginary modes and those under 50 cm⁻¹ raised to that, which understates the entropy of what is loosely bound. They leave out the layer's own vibrations and the entropy of its arrangements.", "°C": [200, 300, 400], "forward": {"rev-vdW-DF2_zero_point_change_to_the_top_eV": -0.04, "rev-vdW-DF2_prefactor_over_the_top_at_300_°C_per_s": "3.4e+10", "log10_rate_constant_per_s": {"rev-vdW-DF2": [-14.3, -10.0, -6.9], "r²SCAN+rVV10": [-15.2, -10.7, -7.6], "optB88-vdW": [-15.5, -11.0, -7.8], "RPBE": [-25.1, -18.9, -14.5], "range": [10.8, 8.9, 7.6], "range_without_RPBE": [1.2, 1.0, 0.9]}}, "backward": {"rev-vdW-DF2_zero_point_change_to_the_top_eV": -0.03, "rev-vdW-DF2_prefactor_over_the_top_at_300_°C_per_s": "5.6e+11", "log10_rate_constant_per_s": {"rev-vdW-DF2": [-14.8, -10.2, -7.0], "r²SCAN+rVV10": [-16.7, -11.8, -8.3], "optB88-vdW": [-16.2, -11.4, -8.0], "RPBE": [-15.9, -11.1, -7.7], "range": [1.9, 1.6, 1.3], "range_without_RPBE": [1.9, 1.6, 1.3]}}, "from_the_gas": {"about": "Of an ideal gas that is trapped at every collision, and then either leaves or takes this step, on 15 sites a nm². It assumes a free way to where the path begins, which may be a ready hole in the layer, so the real chance may be orders of magnitude lower.", "collisions_per_site_and_s_at_10_Pa": [12000.0, 11000.0, 10000.0], "log10_chance_per_collision_if_the_way_in_is_free": {"rev-vdW-DF2": [-27.1, -23.1, -20.3], "r²SCAN+rVV10": [-27.7, -23.6, -20.7], "optB88-vdW": [-27.1, -23.1, -20.3], "RPBE": [-44.2, -37.2, -32.3], "range": [17.1, 14.1, 12.0], "range_without_RPBE": [0.6, 0.5, 0.4]}}}, "in_rev-vdW-DF2": {"apart": {"SiH3CH3*": "it lies clear of the slab", "CH3*": "C to 1 Si", "SiH3*": "Si to 1 Si"}, "along_the_path": {"before": {"eV_against_the_top_on_the_structures_mesh": -0.83, "parting_C1–Si5_Å": 1.86, "bonded": "H to 1 Mo"}, "top": {"eV_against_the_top_on_the_structures_mesh": 0.0, "parting_C1–Si5_Å": 2.12, "bonded": "C to 1 Si; Si to 1 Mo and 2 Si; H to 1 Mo"}, "after": {"eV_against_the_top_on_the_structures_mesh": -0.66, "parting_C1–Si5_Å": 3.21, "bonded": "C to 1 Si; Si to 1 Mo and 3 Si; H to 1 Mo"}}, "at_the_top": {"bonds_to_the_slab_Å": {"C1–Si(s)": [2.15], "Si5–Mo(s)": [2.66], "Si5–Si(s)": [2.78, 2.87], "H7–Mo(s)": [1.74]}, "own_bonds_Å": {"C1–H2": 1.11, "C1–H3": 1.12, "C1–H4": 1.1, "C1–Si5": 2.12, "Si5–H6": 1.5, "Si5–H7": 1.81, "Si5–H8": 1.5}, "bader_charge_e": -0.33, "bader_charges_e": {"C1": -0.81, "H2": 0.08, "H3": 0.06, "H4": 0.09, "Si5": 1.9, "H6": -0.64, "H7": -0.4, "H8": -0.62}, "work_function_eV": {"the_layer_alone": 5.46, "with_it": 5.09}, "wavenumbers_cm-1": "87i 131 188 227 248 273 391 437 472 626 715 802 818 898 938 1239 1330 1355 1739 2105 2129 2801 2908 3041", "to_the_nearest_spectators_Å": ["H4–Br(l) 2.62", "H3–Br(l) 2.86", "H4–Br(l) 3.24"], "structure_Å": "C1 0.00 0.00 1.91; H2 0.18 -0.64 2.79; H3 -1.11 0.05 1.98; H4 0.37 1.02 2.05; Si5 1.65 -1.07 1.14; H6 1.25 -2.39 1.71; H7 3.25 -1.55 0.43; H8 2.51 -0.36 2.13; Si(s) -0.82 -0.25 -0.06; Mo(s) 2.78 -1.43 -1.24; Si(s) 2.03 0.95 -0.73; Br(l) 2.04 3.03 2.23; Br(l) -3.80 -0.09 1.02; Br(l) -1.82 3.41 2.20"}}, "notes": ["In RPBE the reactant lies above the free molecule at this structure, so barriers and rates from that state mean little there."], "doubts": ["Some of these results are doubtful; see the notes after them."], "notes_on_the_results": {"doubts": ["SiH3CH3*, with the layer, moves an atom of the slab by about 0.92 Å, so it doesn't simply lie on the face as that was cut.", "CH3*, with the layer, moves an atom of the slab by about 1.58 Å, so it doesn't simply lie on the face as that was cut.", "SiH3*, with the layer, moves an atom of the slab by about 1.1 Å, so it doesn't simply lie on the face as that was cut.", "The top, with the layer, moves an atom of the slab by about 0.97 Å, so it doesn't simply lie on the face as that was cut.", "The clean face's top moves distant atoms of the slab by up to 0.45 Å, so its energy may include a change of the face itself."]}, "run_times": ["a search for a fragment's layers with the learned potential PET-MAD (102 atoms): 2,178 s on 16 vCPUs (AMD EPYC).", "anneals by molecular dynamics, and relaxations with a learned potential, and not DFT (92 atoms): 84 s on one shared H100.", "relaxations with a learned potential, and not DFT (92 atoms): 2 s on one shared H100.", "rev-vdW-DF2 relaxation of a slab in our DFT code, 5 runs (92 atoms): 58 to 86 s each on 16 vCPUs (AMD EPYC).", "rev-vdW-DF2 single point on a slab in our DFT code, with a search for lower electronic states, 3 runs (92 to 100 atoms): 25 to 230 s each on 16 vCPUs (AMD EPYC).", "a search for a fragment's poses with the learned potential PET-MAD (92 atoms): 334 s on 16 vCPUs (AMD EPYC).", "a search for a step's saddles with the learned potential PET-MAD, 3 runs (92 to 100 atoms): 1,701 to 2,415 s each on 16 vCPUs (AMD EPYC, Intel Xeon).", "a search for a fragment's poses among spectators with the learned potential PET-MAD (100 atoms): 829 s on 16 vCPUs (Intel Xeon).", "rev-vdW-DF2 search for a saddle and its ends in our DFT code, with the learned potential PET-MAD choosing the steps, 2 runs (100 atoms): 457 to 526 s each on 16 vCPUs (AMD EPYC).", "r²SCAN+rVV10 single point on a slab in our DFT code, with a search for lower electronic states, 2 runs (92 to 100 atoms): 128 to 348 s each on 16 vCPUs (AMD EPYC, Intel Xeon).", "optB88-vdW single point on a slab in our DFT code, with a search for lower electronic states, 2 runs (92 to 100 atoms): 43 to 49 s each on 16 vCPUs (AMD EPYC).", "RPBE single point on a slab in our DFT code, with a search for lower electronic states, 2 runs (92 to 100 atoms): 31 to 37 s each on 16 vCPUs (AMD EPYC).", "rev-vdW-DF2 force constants of an adsorbate by finite differences in our DFT code, 2 runs (100 atoms): 249 to 433 s each on 16 vCPUs (AMD EPYC, Intel Xeon)."]}